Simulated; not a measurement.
{"formula": "Bi2OSF2", "space_group": "Pmc2_1", "property": "dielectric response", "method": {"name": "r²SCAN perturbation theory for the field, and r²SCAN+rVV10 finite displacements for the vibrations, at 0 K", "program": "dft", "known_error": "In our tests of r²SCAN on salts of Pb or Bi, without spin–orbit coupling, no electronic permittivity under 10 was compared with a measurement."}, "notes": ["r²SCAN can greatly overstate the polar distortion of a salt of Pb or Bi, and the frequencies and the static permittivity may then be well off.", "The indices and the reflectance, at normal incidence, hold well below the gap and above the vibrations, and the polarisability is by Clausius and Mossotti's relation. A single permittivity is a mean over directions, and the single index and the reflectance follow from the mean electronic permittivity. The principal indices are listed lowest first, and the birefringence is their spread.", "Tensors have x along a and y in the plane of a and b, and a Born tensor is that of the atom at its site's listed position, with a row for each direction of the field. An element's sites are numbered in the structure's order.", "The listed frequencies are harmonic, at Γ and transverse, with each degenerate set given once, and a negative one is imaginary. Stability away from Γ wasn't calculated.", "The remaining notes are on the crystal's structure and ground state.", "Without spin–orbit coupling, the gap in r²SCAN+rVV10 of a compound of Pb, Bi or Po can be far wider than the real one, as it is in PbTe and Bi₂Te₃.", "With spin–orbit coupling a gap in r²SCAN+rVV10 is usually too narrow, so it needn't be nearer the real one than the gap without."], "structure": {"cell": {"a": 3.779, "b": 7.599, "c": 7.126}, "sites": [["Bi", "2a", 0, 0.1112, 0], ["Bi", "2b", 0.5, 0.3586, 0.3828], ["O", "2a", 0, 0.2002, 0.2902], ["S", "2b", 0.5, 0.1066, 0.6351], ["F", "2a", 0, 0.4381, 0.5828], ["F", "2b", 0.5, 0.3099, 0.0311]], "relaxed_in": "r²SCAN+rVV10", "starting_structure": "a calculated one from the Alexandria database"}, "values": {"static_permittivity": null, "electronic_permittivity": 5.89, "ionic_permittivity": null, "refractive_index": 2.43, "principal_refractive_indices": [2.227, 2.449, 2.589], "birefringence": 0.362, "reflectance_below_the_gap": 0.173, "electronic_polarisability_Å3_per_formula_unit": 15.1, "static_permittivity_tensor": null, "electronic_permittivity_tensor": [[6.7, 0, 0], [0, 4.96, 0], [0, 0, 6.0]], "born_charges_e": [{"site": "Bi1", "mean": 4.43, "tensor": [[5.48, 0, 0], [0, 3.14, 0.54], [0, 0.81, 4.66]]}, {"site": "Bi2", "mean": 4.54, "tensor": [[5.27, 0, 0], [0, 4.36, 0.2], [0, 0.31, 3.99]]}, {"site": "O", "mean": -2.79, "tensor": [[-3.12, 0, 0], [0, -1.95, -0.63], [0, -0.79, -3.29]]}, {"site": "S", "mean": -2.21, "tensor": [[-2.72, 0, 0], [0, -1.72, 0.32], [0, 0.19, -2.2]]}, {"site": "F1", "mean": -1.9, "tensor": [[-2.54, 0, 0], [0, -1.6, -0.93], [0, -0.48, -1.55]]}, {"site": "F2", "mean": -2.07, "tensor": [[-2.37, 0, 0], [0, -2.23, 0.15], [0, -0.13, -1.6]]}], "infrared_active_frequencies_cm-1": [-53, 41, 57, 89, 100, 102, 109, 133, 138, 148, 173, 186, 194, 214, 225, 246, 262, 273, 279, 281, 298, 312, 335, 352, 353, 509, 512], "permittivity_that_each_adds": null, "other_optical_frequencies_cm-1": [-28, 68, 154, 231, 260, 365], "highest_polar_longitudinal_frequency_cm-1": 554}, "ground_state": {"method": "r²SCAN+rVV10", "program": "dft", "energy_above_hull_meV_per_atom": 64, "magnetic_order": "none"}, "notes_on_the_results": {"notes": ["The static permittivity is too unsure to count as a result. A vibration at Γ is imaginary, at 53i cm⁻¹, so in r²SCAN+rVV10 the crystal would distort, unless zero-point motion or heat holds it. The ions' response holds only at a minimum. Moving the atoms along the vibration at 53i cm⁻¹ would lower the space group to Pc. From the electrons and the real vibrations alone, the static permittivity would be 51.1 along a, 23.3 along b and 23.2 along c, with a mean of 32.6. That leaves out a polar vibration that came out imaginary or at zero, so a real crystal's value may be far higher for a field along that vibration's dipole.", "The lowest optical vibration's kinetic energy is 66% Bi and 24% F, and the highest one's 93% O.", "By site, the lowest vibration's kinetic energy is 52% Bi2, 20% F1 and 14% Bi1."]}, "run_times": {"this_property": ["r²SCAN+rVV10 finite-difference Γ-point phonons with their ground state (12 atoms, 72 k-points): 98 s on 16 vCPUs (Intel Xeon).", "r²SCAN DFPT permittivity and Born charges with their ground state (12 atoms, 72 k-points, further k-points of its own for the field's response): 16 s on 16 vCPUs (AMD EPYC).", "Together these used 30 vCPU-minutes."]}}